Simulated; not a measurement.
{"formula": "CaIrO3", "space_group": "Pnma", "property": "vacancy", "of": {"defect": "Ir vacancy", "charge": 0}, "method": {"name": "r²SCAN supercell, relaxed in a fixed cell", "program": "dft", "known_error": "In 25 pure metals the vacancy's energy was 0.3 eV from the measured one on average and up to 1.1 eV off; no alloy or metallic compound was checked, and of magnetic compounds only two oxides, whose O vacancies were 0.3 and 0.9 eV too high."}, "notes": ["It is in a ferromagnetic supercell of 80 atoms that repeats every 10.6 Å.", "The values leave out spin–orbit coupling.", "The remaining notes are on the crystal's structure and ground state.", "A real form can lie above another if it is made at high pressure or temperature. DFT can also misrank two forms, as r²SCAN puts rutile above anatase, and hcp Co above bcc.", "Without a U, r²SCAN can turn an insulating oxide or halide with moments into a metal.", "r²SCAN can give a metal moments that are too large, or that the real one lacks, and can choose the wrong order."], "caution": "Some of these results are doubtful; see the notes after them.", "structure": {"cell": {"a": 5.632, "b": 7.657, "c": 5.296}, "sites": [["Ca", "4c", 0.0653, 0.25, 0.4798], ["Ir", "4a", 0, 0, 0], ["O", "4c", 0.4593, 0.25, 0.6082], ["O", "8d", 0.1965, 0.5532, 0.69]], "relaxed_in": "r²SCAN", "starting_structure": "a calculated one from the Materials Project"}, "values": {"formation_energy_with_its_atom_put_in_its_element_eV": 1.62, "the_same_with_no_atom_moved_eV": 4.35, "element_as": "fcc Ir (space group Fm-3m)", "change_of_net_moment_muB": 3.4}, "ground_state": {"method": "r²SCAN", "program": "dft", "energy_above_hull_meV_per_atom": 39, "magnetic_order": "ferromagnetic"}, "notes_on_the_results": {"notes": ["Relaxing moves the nearest atoms: 6 O by 0.07 to 0.18 Å outwards.", "A learned potential (PET-OMat) gave DFT its first guess, and found no other low minimum by pushing the atoms around this vacancy.", "The crystal lies above a mixture that has elemental Ir, so Ir's chemical potential in it may be above the element's, which would raise the energy by as much.", "The remaining notes are on the crystal's structure and ground state.", "The crystal lies 39 meV per atom above another structure of this formula, a measured one (COD 9010357) in space group Cmcm.", "The moments vanish in a run with spin–orbit coupling, so the magnetic order that is given may exist only without it."]}, "run_times": {"this_property": ["The learned potential PET-OMat, relaxations of a supercell with a vacancy (79 atoms, 1 defect position): 71 s on 16 vCPUs (AMD EPYC).", "r²SCAN relaxation in a fixed cell, 2 runs (16 k-points, spin-polarised, 5 steps): 88 s (79 atoms) and 1.9 min (80 atoms) on 16 vCPUs (AMD EPYC).", "r²SCAN single point, 3 runs (spin-polarised): from 25 s (20 atoms, 768 k-points) to 11 min (79 atoms, 192 k-points) on 16 vCPUs (AMD EPYC), summing to 12 min.", "r²SCAN single point (20 atoms, 64 k-points, spin-polarised): 23 s on 4 vCPUs (Intel Xeon 6975P-C).", "Together these used 4.5 vCPU-hours.", "Its runs, timed or not, include those on the perfect crystal, but not any shared ones behind its element's energy."]}}